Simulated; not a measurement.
{"formula": "Sr7CaMn5Ti3O24", "space_group": "Cm", "property": "relaxed structure and formation energy", "method": {"name": "r²SCAN+U (U = 1.7 eV on Mn and 1.4 eV on Ti)", "program": "dft", "known_error": "On oxides and halides with a U in our tests, it missed measured formation enthalpies by 0.03 eV per atom and volumes by 1% on average. Its competing phases and elements may have used any of our builds. Put on one zero, their energies agreed within 0.13 meV per atom in nine of ten, but about one magnetic run in fifty ended in another state."}, "notes": ["The hull is built from a list of measured and predicted phases of these elements, in the same method. Most of those were relaxed by a learned potential and then loosely by DFT, which in a few left the potential's cell as it was.", "The energies of the metals with a U, and of O₂, F₂ and Cl₂, each have a shift that is fitted to measured formation enthalpies.", "A label such as Sr1 counts that element's sites, in the structure's order.", "The formation energy is relative to fcc Sr (ferromagnetic in r²SCAN, unlike the real metal; the moments lower that metal by about 8 meV per Sr atom), fcc Ca, Mn's fitted energy, Ti's fitted energy and O₂'s fitted energy.", "In our tests on oxides, the gap in r²SCAN with a U missed measured ones by 0.5 eV on average, and was about as often too wide as too narrow.", "r²SCAN+U can choose the wrong magnetic order, or give one to a crystal that really has none."], "caution": "Some of these results are doubtful; see the notes after them.", "values": {"formation_energy_eV_per_atom": -2.869, "energy_above_hull_meV_per_atom": 27, "band_gap_eV": 0.78, "density_g_per_cm3": 5.37, "volume_Å3_per_atom": 11.26, "magnetic_order": "ferrimagnetic", "kind_of_order_is_decided_in_this_method": false, "net_moment_μB_per_formula_unit": 3.0, "dimensions_of_bonding": 3, "is_polar": true, "nearest_neighbours_Å": {"Mn–O": 1.87, "Ti–O": 1.91, "Ca–O": 2.51, "Sr–O": 2.57}, "neighbours": {"Sr1, Sr2, Sr3, Sr4 and Sr5": "12 O at 2.57 to 2.90 Å [SrO₁₂ cuboctahedron]", "Ca": "12 O at 2.51 to 2.91 Å [CaO₁₂ cuboctahedron]", "Mn1, Mn2, Mn3 and Mn4": "6 O at 1.87 to 1.93 Å [MnO₆ octahedron]", "Ti1 and Ti2": "6 O at 1.91 to 1.98 Å [TiO₆ octahedron]", "O1, O7 and O10": "2 Mn at 1.91 to 1.93 Å (172 to 175° apart) and 4 Sr at 2.60 to 2.79 Å", "O2, O5 and O12": "2 Mn at 1.91 to 1.93 Å (170 to 176° apart), 1 Ca at 2.51 to 2.68 Å and 3 Sr at 2.61 to 2.87 Å", "O3, O9 and O13": "1 Mn at 1.87 to 1.88 Å, 1 Ti at 1.94 to 1.95 Å (Mn–O–Ti 169 to 175°), 3 Sr at 2.57 to 2.85 Å and 1 Ca at 2.73 to 2.91 Å", "O4, O8 and O14": "1 Mn at 1.88 to 1.89 Å, 1 Ti at 1.97 to 1.98 Å (Mn–O–Ti 170 to 176°) and 4 Sr at 2.57 to 2.90 Å", "O6": "2 Ti at 1.91 and 1.92 Å (173° apart), 1 Ca at 2.66 Å and 3 Sr (1 at 2.66, 1 at 2.83 and 1 at 2.85 Å)", "O11": "2 Ti at 1.93 Å (173° apart) and 4 Sr at 2.66 to 2.83 Å"}, "shortest_distances_of_other_pairs_Å": {"Ca–Mn": 3.25, "Sr–Mn": 3.28, "Sr–Ti": 3.33, "Ca–Ti": 3.34, "Sr–Ca": 3.72, "Sr–Sr": 3.77, "Mn–Ti": 3.8, "Mn–Mn": 3.81, "Ti–Ti": 3.83}, "lowest_mixture_of_other_formulas": [{"formula": "Sr2MnTiO6", "space_group": "Fm-3m", "share_of_atoms": 0.75, "formation_energy_eV_per_atom": -3.01, "structure_is_from": "the Materials Project"}, {"formula": "SrMnO3", "space_group": "C222_1", "share_of_atoms": 0.125, "formation_energy_eV_per_atom": -2.551, "structure_is_from": "the Materials Project"}, {"formula": "Ca2Mn3O8", "space_group": "C2/m", "share_of_atoms": 0.081, "formation_energy_eV_per_atom": -2.432, "structure_is_from": "the Materials Project"}, {"formula": "Ca2MnO4", "space_group": "I4_1/acd", "share_of_atoms": 0.044, "formation_energy_eV_per_atom": -2.784, "structure_is_from": "the Materials Project"}], "energy_above_that_mixture_meV_per_atom": 27}, "structure": {"cell": {"a": 10.866, "b": 10.842, "c": 7.648, "beta": 90.02}, "sites": [["Sr", "2a", 0, 0, 0], ["Sr", "2a", 0.0002, 0, 0.4923], ["Sr", "2a", 0.4961, 0, 0.0009], ["Sr", "4b", 0.2487, 0.2481, 0.0004], ["Sr", "4b", 0.2484, 0.2486, 0.4928], ["Ca", "2a", 0.4959, 0, 0.4879], ["Mn", "2a", 0.2491, 0, 0.2473], ["Mn", "2a", 0.2489, 0, 0.7458], ["Mn", "2a", 0.7476, 0, 0.2474], ["Mn", "4b", 0.4982, 0.2492, 0.2473], ["Ti", "2a", 0.7476, 0, 0.7449], ["Ti", "4b", 0.498, 0.2487, 0.7451], ["O", "2a", 0.2391, 0, 0.9984], ["O", "2a", 0.2647, 0, 0.4958], ["O", "2a", 0.7639, 0, 0.4916], ["O", "2a", 0.7327, 0, 1.0024], ["O", "4b", 0.1204, 0.3774, 0.2693], ["O", "4b", 0.1215, 0.3762, 0.7291], ["O", "4b", 0.1242, 0.125, 0.2577], ["O", "4b", 0.1257, 0.1231, 0.7367], ["O", "4b", 0.3717, 0.1226, 0.7554], ["O", "4b", 0.3727, 0.3743, 0.2305], ["O", "4b", 0.3729, 0.3742, 0.7606], ["O", "4b", 0.3741, 0.1239, 0.2387], ["O", "4b", 0.4865, 0.252, 0.4918], ["O", "4b", 0.5104, 0.2464, 1.0021]], "relaxed_in": "r²SCAN+U (U = 1.7 eV on Mn and 1.4 eV on Ti)", "before_relaxation": {"source": "a calculated one from the Materials Project", "space_group": "Cm", "cell": {"a": 11.046, "b": 11.044, "c": 7.772, "beta": 90.01}, "sites": [["Sr", "2a", 0, 0, 0], ["Sr", "2a", 0, 0, 0.493], ["Sr", "2a", 0.4977, 0, 0.0003], ["Sr", "4b", 0.2488, 0.2488, 0], ["Sr", "4b", 0.2489, 0.2488, 0.493], ["Ca", "2a", 0.4974, 0, 0.4923], ["Mn", "2a", 0.2491, 0, 0.2469], ["Mn", "2a", 0.2492, 0, 0.746], ["Mn", "2a", 0.7484, 0, 0.2468], ["Mn", "4b", 0.4988, 0.2495, 0.2469], ["Ti", "2a", 0.7483, 0, 0.7457], ["Ti", "4b", 0.4987, 0.2493, 0.7458], ["O", "2a", 0.2489, 0, 0.9958], ["O", "2a", 0.2511, 0, 0.4973], ["O", "2a", 0.7472, 0, 0.4937], ["O", "2a", 0.7486, 0, 0.9993], ["O", "4b", 0.1227, 0.376, 0.2487], ["O", "4b", 0.123, 0.3755, 0.7452], ["O", "4b", 0.1239, 0.1252, 0.2467], ["O", "4b", 0.1253, 0.1238, 0.7463], ["O", "4b", 0.3733, 0.1228, 0.745], ["O", "4b", 0.3738, 0.3748, 0.2467], ["O", "4b", 0.3738, 0.3747, 0.7462], ["O", "4b", 0.375, 0.124, 0.2487], ["O", "4b", 0.4989, 0.2484, 0.4939], ["O", "4b", 0.4988, 0.2497, 0.9992]]}}, "notes_on_the_results": {"notes": ["DFT reaches this structure both by itself and after a learned potential has taken the relaxation's first steps. No distortion of lower symmetry was looked for, except any that an order of spins or orbitals brings, so the crystal may be unstable against one.", "Through its 12 O, Sr1 shares faces with 6 Sr, 5 Mn and 3 Ti, and corners with 12 Sr. Through their 12 O, Sr2 and Sr4 each share faces with 6 Sr, 5 Mn and 3 Ti, and corners with 8 Sr and 4 Ca. Through their 12 O, Sr3 and Sr5 each share faces with 4 Sr, 2 Ca, 5 Mn and 3 Ti, and corners with 12 Sr. Through its 12 O, Ca shares faces with 6 Sr, 5 Mn and 3 Ti, and corners with 12 Sr. Through its 6 O, Mn1 shares faces with 7 Sr and 1 Ca, and corners with 6 Mn (Mn–O–Mn 170 to 176°). Through its 6 O, Mn2 shares faces with 7 Sr and 1 Ca, and corners with 2 Mn (Mn–O–Mn 170 to 174°) and 4 Ti. Through their 6 O, Mn3 and Mn4 each share faces with 7 Sr and 1 Ca, and corners with 4 Mn (Mn–O–Mn 170 to 176°) and 2 Ti. Through its 6 O, Ti1 shares faces with 7 Sr and 1 Ca, and corners with 2 Mn and 4 Ti (Ti–O–Ti 173°). Through its 6 O, Ti2 shares faces with 7 Sr and 1 Ca, and corners with 4 Mn and 2 Ti (Ti–O–Ti 173°).", "No other structure of this formula was found to lie lower.", "The magnetic order is undecided, since the lowest states are too close to rank with confidence.", "In rougher runs, whose k-points may differ, another magnetic order lies only 1.5 meV per Mn above the one that is given, and has a gap in r²SCAN+U that is about 0.3 eV narrower.", "Occupations of the d shells' natural orbitals, out of 1 for each spin, with U = 1.7 eV on Mn and 1.4 eV on Ti: Mn1, majority 0.99 × 3, 0.46 × 2 and minority 0.31, 0.30, 0.17, 0.16 × 2; Mn2, majority 0.99 × 3, 0.47, 0.45 and minority 0.33, 0.30, 0.15 × 3; Mn3, majority 0.99 × 3, 0.47, 0.46 and minority 0.32, 0.30, 0.16 × 2, 0.15; Mn4, majority 0.99 × 3, 0.47, 0.45 and minority 0.32, 0.30, 0.16 × 3. Other sites are left out.", "Whether the band gap is direct is left open, since the calculated cell is nearly 4 copies of a smaller one, whose bands it folds together."]}, "run_times": {"relaxation_and_ground_state": ["The learned potential PET-OMat, first guess at the structure, which DFT may not use (40 atoms): 15 s on 4 vCPUs (AMD EPYC).", "r²SCAN+U single point, 59 runs: from 22 s (40 atoms, 16 k-points, spin-polarised) to 3.5 min (40 atoms, 200 k-points, spin-polarised) on 16 vCPUs, summing to 70 min.", "r²SCAN+U search for the lowest filling of the orbitals, 2 runs (40 atoms, 8 k-points, spin-polarised, light settings): 2.1 to 4.3 min each on 4 vCPUs (AMD EPYC).", "r²SCAN+U relaxation, 4 runs (spin-polarised, 6 steps): from 63 s (40 atoms, 32 k-points) to 2.9 min (80 atoms, 24 k-points) on 16 vCPUs (AMD EPYC), summing to 8.4 min.", "r²SCAN+U single point with band energies, 2 runs (40 atoms, 96 k-points, spin-polarised): 98 s (bands at 32 k-points) and 3.0 min (bands at 106 k-points) on 16 vCPUs (AMD EPYC).", "Together these used 23 vCPU-hours."]}}